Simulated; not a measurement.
{"formula": "Co4NiRh", "space_group": "P-1", "property": "magnetic ground state among collinear orders", "method": {"name": "r²SCAN", "program": "dft", "known_error": "On metals of V to Ni other than oxides and halides in our tests, it told rightly whether a magnet has a net moment or is an antiferromagnet in 82 of 96, made strong magnets' net moments 14% too large on average, and gave moments to 13 of 22 that have no magnetic order. Its competing phases and elements may have used any of our builds. Put on one zero, their energies agreed within 0.13 meV per atom in nine of ten, but about one magnetic run in fifty ended in another state."}, "notes": ["The moments are spins alone, and a site's is that within a sphere whose radius is about 0.4 of its atom's shortest bond.", "A label such as Co1 counts that element's sites, in the structure's order.", "Moments that are too large can reverse the polarisation's sign, as they do in iron.", "r²SCAN puts the magnetic metals Cr, Fe and Co too low in energy beside many of their compounds, so one that has been made can seem unstable, most of all where that element is among its competing phases.", "In our tests r²SCAN made most magnetic metals' net moments too large, a few by over half. A weak moment can be several times too large, and even a large one may not be real."], "caution": "Some of these results are doubtful; see the notes after them.", "values": {"magnetic_order": "ferromagnetic", "kind_of_order_is_decided_in_this_method": true, "net_moment_μB_per_formula_unit": 9.07, "magnetisation_T": 1.55, "site_moments_μB": {"Co1": 2.01, "Co2": 2.03, "Co3": 2.0, "Co4": 2.04, "Ni": 0.77, "Rh": 0.79}, "spin_polarisation_at_fermi_level_percent": -71, "list_of_orders": [{"order": "parallel spins", "energy_meV_per_magnetic_atom": 0}, {"order": "spins opposed in none of the Co1–Co1 pairs at 2.43 Å, none of the Co4–Co4 pairs at 2.44 Å, none of the Co2–Co4 pairs at 2.47 Å, half of the Co1–Ni pairs at 2.51 Å, half of the Co1–Rh pairs at 2.51 Å and none of the Co2–Co3 pairs at 2.51 Å (0.3 μB on Ni and 0.2 μB on Rh)", "energy_meV_per_magnetic_atom": 78}, {"order": "spins opposed in none of the Co1–Co1 pairs at 2.43 Å, none of the Co4–Co4 pairs at 2.44 Å, none of the Co2–Co4 pairs at 2.47 Å, none of the Co1–Ni pairs at 2.51 Å, none of the Co1–Rh pairs at 2.51 Å and all of the Co2–Co3 pairs at 2.51 Å (0.4 μB on Ni and 0.4 μB on Rh)", "energy_meV_per_magnetic_atom": 107}, {"order": "spins opposed in all of the Co1–Co1 pairs at 2.43 Å, none of the Co4–Co4 pairs at 2.44 Å, none of the Co2–Co4 pairs at 2.47 Å, half of the Co1–Ni pairs at 2.51 Å, half of the Co1–Rh pairs at 2.51 Å and none of the Co2–Co3 pairs at 2.51 Å (0.5 μB on Ni and 0.6 μB on Rh)", "energy_meV_per_magnetic_atom": 173}]}, "structure": {"cell": {"a": 5.063, "b": 5.111, "c": 5.571, "alpha": 103.23, "beta": 102.92, "gamma": 90.14}, "sites": [["Co", "2i", -0.0002, 0.262, 0.4981], ["Co", "2i", 0.1642, 0.4207, 0.1711], ["Co", "2i", 0.3284, 0.584, 0.8346], ["Co", "2i", 0.4997, 0.7382, 0.499], ["Ni", "2i", 0.1692, 0.9163, 0.1764], ["Rh", "2i", 0.3274, 0.0848, 0.8257]], "relaxed_in": "r²SCAN", "starting_structure": "a calculated one from the Alexandria database"}, "ground_state": {"method": "r²SCAN", "program": "dft", "energy_above_hull_meV_per_atom": 44}, "notes_on_the_results": {"notes": ["By their coarse meshes of k-points, the list's energies can be several meV off.", "The polarisation is averaged over about 0.1 eV, and is negative since it favours the minority spin.", "This is the lowest state found from 44 collinear starts. The list's distances and energies, per Co or Ni atom, are from rougher runs with fewer k-points, on the structure relaxed from parallel spins. With the two compared states relaxed and with the full k-points, the best other state lies 74 meV per Co or Ni atom higher. The list leaves out further states, from +123 up.", "The ground state leaves out spin–orbit coupling, which is strong on Rh, and can change or remove the moments, and with them the order and any gap."]}}